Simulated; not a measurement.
{"property": "migration barrier, by several methods", "host": "ZnSe", "host_structure": "zinc-blende", "defect": "interstitial Mo", "charge": 3, "unpaired_electrons": 3, "definition": "The highest point of the lowest path that was found on which the guest can travel without end in at least one direction, counted from the defect's lowest form (a form is a relaxed local minimum), at a fixed charge and spin. As for diffusion in equilibrium, the path needn't pass through that form, though a guest that starts there has to get out of it first. The guest may take a host atom's site while that atom stays beside it (within 3.3 Å for the lowest form, unless the path has a lower one, and about 4.7 Å on the way, or 0.3 Å more in the larger cell). It leaves out the energy to form the defect, and any trapping at others. That path is r²SCAN's, for travel in all three dimensions. A rough first look in r²SCAN tried the charges +4, +3, +2, +1 and 0, and set aside +4, for which it had no lowest form that held its carriers. This one was taken as the lowest of the rest over part of the gap. It needn't be the stable one at a given Fermi level.", "in_every_method": "The structures are r²SCAN's, in fixed supercells on the host's r²SCAN lattice, and the other methods' values are at those. A method shares the doubts of those that it builds on. There is no zero-point, thermal or spin–orbit term, and the two functionals have no added dispersion term. The number of unpaired electrons is held. A charged cell has a uniform background, and no correction, which would nearly cancel in a barrier.", "check_against_measurements": "Only the two functionals were set against measurements of anything like this defect. The search can miss a lower form or path, which no later method would mend, and a measured barrier can include trapping or be along a harder direction.", "methods": [{"method": "r²SCAN", "program": "dft", "how": "Plane-wave PAW DFT, on the host's r²SCAN lattice, with the supercell fixed and all atoms free. Forms were relaxed from many starts and joined by climbing-image elastic bands, in r²SCAN at 420 eV, in 64 sites with 2×2×2 k-points. The search then went on from its low forms and hops in 128 sites with one mean-value k-point. In all it took 121 relaxations and 66 bands in r²SCAN. r²SCAN's barrier is from single points on the deciding structures, at 520 eV with 2×2×2 k-points. Those runs were made earlier, and aren't among the times below.", "known_error": "It missed 10 loosely measured barriers of interstitials, most in nitrides, by 0.43 eV on average (at worst 1.15 too low).", "barrier_eV": 1.44}, {"method": "HSE06", "program": "dft", "how": "r²SCAN's value, plus the change from r²SCAN to HSE06 in self-consistent single points, in 64 sites at 520 eV with 2×2×2 k-points.", "known_error": "With its own structures it did about as well as r²SCAN on those.", "barrier_eV": 1.55}, {"method": "RPA+ on r²SCAN's orbitals", "program": "dft", "how": "r²SCAN's value, plus the change from r²SCAN to exact exchange with random-phase correlation and a local short-range correction, evaluated once on r²SCAN's orbitals. That is for the whole cell of 64 sites at 500 eV, without the cores' correlation, at the one k-point (½, ½, 0).", "known_error": "It wasn't checked on this sort of defect, and was no nearer than r²SCAN to other guests' measured barriers. Another k-point moved its change by up to 0.24 eV in a test with a small gap, and by 0.03 or less in four others.", "barrier_eV": 1.6, "each_run_with_its_scf": ["55.9 minutes on 60 vCPUs, with 34 GiB", "61.4 minutes on 60 vCPUs, with 34 GiB"]}, {"method": "RPA+ on HSE06's orbitals", "program": "dft", "how": "HSE06's value, plus the change from HSE06 to exact exchange with random-phase correlation and a local short-range correction, evaluated once on HSE06's orbitals. That is for the whole cell of 64 sites at 500 eV, without the cores' correlation, at the one k-point (½, ½, 0).", "known_error": "It wasn't checked on this sort of defect, and was no nearer than r²SCAN to other guests' measured barriers. Other k-points moved its change by up to 0.05 eV in five hops in Si and Ge.", "barrier_eV": 1.58, "each_run_with_its_scf": ["68.9 minutes on 60 vCPUs, with 49 GiB", "68.9 minutes on 60 vCPUs, with 49 GiB"]}, {"method": "CCSD(T) embedded in RPA+", "program": "dft", "how": "The value in RPA+ on HSE06's orbitals, plus the change when coupled cluster with singles, doubles and perturbative triples replaces it for a region around the defect, in the same cell and at the same k-point. It keeps about 8 to 11 virtual natural orbitals for each occupied one, with an MP2 correction for more. The rest of the crystal stays in RPA+.", "known_error": "It wasn't checked on this sort of defect, and was no nearer than r²SCAN to other guests' measured barriers. A larger region or more virtual orbitals moved it by up to 0.03 eV in five simple closed-shell hops.", "why_null": "It wasn't run, since a region of whole shells, with all the nearest neighbours of the atoms that change, would have over about 33 occupied orbitals, the limit that was set for these machines' memory.", "barrier_eV": null}], "structures": {"about": "r²SCAN's places in the smaller cell, in Å, of the atoms near the change, at the minimum and then at the saddle, where like atoms are paired by nearness. The saddle needn't lie beside the minimum, so the arrows needn't show a single hop, and an atom's periodic image may be nearer to the guest than the place that is shown.", "unit_cell_ang": [[5.666, 0.0, 0.0], [0.0, 5.666, 0.0], [0.0, 0.0, 5.666]], "supercell_ang": [[0.0, -11.332, 0.0], [-11.332, 0.0, 0.0], [0.0, 0.0, -11.332]], "atoms": ["Mo 0.00 0.00 0.00 → -0.79 -0.75 0.75", "Zn -1.61 -1.59 1.59 → -4.09 -1.40 1.40", "Se -2.94 -2.93 2.93 → -2.75 -2.80 2.80", "Se -2.75 0.00 0.00 → -2.95 0.14 -0.14", "Se 0.00 0.00 2.73 → 0.04 0.07 2.91", "Se 0.00 -2.74 0.00 → 0.05 -2.91 -0.07", "Se -5.67 0.00 2.81 → -5.65 -0.04 2.84", "Se -5.67 -2.81 0.00 → -5.65 -2.84 0.03", "Se 2.74 0.00 0.00 → 2.80 0.00 -0.01", "Se 0.00 2.75 -0.01 → 0.02 2.84 0.02", "Se 0.00 0.00 -2.75 → 0.02 -0.03 -2.84", "Zn 1.60 1.61 1.59 → 1.48 1.47 1.44", "Zn 1.60 -1.60 -1.60 → 1.48 -1.45 -1.48", "Zn -1.59 1.59 -1.61 → -1.25 1.62 -1.62", "Zn -4.29 -4.29 1.39 → -4.19 -4.36 1.52", "Zn -4.29 -1.39 4.28 → -4.19 -1.52 4.36", "Zn -4.26 1.46 1.45 → -4.38 1.63 1.52", "Zn -4.26 -1.46 -1.46 → -4.38 -1.52 -1.64", "Zn -7.08 -1.46 1.45 → -7.18 -1.41 1.41"]}, "run_times": ["r²SCAN single point, in the DFT code, 2 runs (65 atoms): 67 to 68 s each on 16 vCPUs (AMD EPYC).", "HSE06 single point, in the DFT code, 2 runs (65 atoms): 398 to 554 s each on 16 vCPUs (AMD EPYC).", "RPA+ single point on r²SCAN's orbitals, in the DFT code, 2 runs (65 atoms): 3,353 to 3,687 s each on 60 vCPUs (Intel Xeon).", "RPA+ single point on HSE06's orbitals, in the DFT code, 2 runs (65 atoms): 4,136 to 4,137 s each on 60 vCPUs (AMD EPYC, Intel Xeon)."]}